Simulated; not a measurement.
{"formula": "CsLiCeSe3", "space_group": "P2_1/m", "property": "refractive index and optical absorption", "method": {"name": "r²SCAN+rVV10 by independent particles, moved to HSE06's gap, without excitons, local fields, phonons or spin–orbit coupling", "program": "dft", "known_error": "In our tests on 54 crystals with direct gaps over 1.2 eV, it missed the refractive index measured below the gap by 3% on average, while Abbe numbers were about a quarter too high, and absorption near the edge was often only half the measured."}, "notes": ["r²SCAN+rVV10 misplaces the f levels of Ce, so the transitions from or to them are unreliable.", "The onsets share the error of HSE06's gap. In our three tests on gaps that end in an empty f level, HSE06 without spin–orbit coupling lay 0 to 1.1 eV above the measured optical gap.", "The remaining notes are on the crystal's structure and ground state.", "r²SCAN leaves the 4f electron of trivalent Ce at the Fermi level, which can make an insulator a metal. A partly filled 4f shell has several states in r²SCAN, and a calculation can end in one that is up to 0.1 eV per atom above the lowest."], "caution": "Some of these results are doubtful; see the notes after them.", "structure": {"cell": {"a": 9.39, "b": 4.32, "c": 9.927, "beta": 109.03}, "sites": [["Cs", "2e", 0.2171, 0.25, 0.2618], ["Li", "2e", 0.0789, 0.25, 0.5976], ["Ce", "2e", 0.6825, 0.25, 0.153], ["Se", "2e", 0.1278, 0.25, 0.8681], ["Se", "2e", 0.5252, 0.25, 0.8485], ["Se", "2e", 0.8002, 0.25, 0.4464]], "relaxed_in": "r²SCAN+rVV10", "starting_structure": "a calculated one from the Alexandria database"}, "values": {"refractive_index_at_long_wavelengths": 2.34, "electronic_permittivity": 5.46, "refractive_index_at_589_nm": 2.97, "refractive_index_at_589_nm_by_polarisation": {"at 27° from a": 2.39, "at 46° from c": 3.2, "along b": 3.24}, "birefringence_at_long_wavelengths": 0.267, "birefringence_at_589_nm": 0.844, "abbe_number": null, "onset_of_direct_absorption_at_1_per_μm_eV": 2.08, "onset_above_band_gap_eV": 0.24, "onset_of_direct_absorption_at_10_per_μm_eV": 2.41, "direct_absorption_at_589_nm_per_μm": 2.7, "efficiency_of_an_ideal_solar_cell_0.5_μm_thick_by_direct_absorption_percent": 18.9}, "ground_state": {"method": "r²SCAN+rVV10", "program": "dft", "energy_above_hull_meV_per_atom": 23, "magnetic_order": "none"}, "notes_on_the_results": {"notes": ["Every transition is moved up by 0.90 eV, which makes the least direct gap 1.96 eV, as in HSE06. The band gap in HSE06 is 1.84 eV, and without phonons nothing is absorbed between the two.", "The transition across r²SCAN+rVV10's least direct gap, at Γ, is forbidden or nearly so: its Kane energy 2|p|²/m is under 0.01 eV. The first transition at that point whose mean Kane energy is 1 eV or more lies 2.55 eV higher.", "Some polarisation reaches 1 per μm at 2.07 eV, and at 2.20 eV all of them do, a spread of 0.14 eV. The first polarisation lies along b and the last at 25° from a, 90° apart.", "Up to 9 eV, the mean ε₂, smoothed by 0.1 eV, has peaks of 4.3 at 3.2 eV, 4.4 at 4.8 eV and 6.7 at 7.7 eV.", "Light of 589 nm lies above the direct gap, so the index there is the real part of a complex one, which we haven't tested and which can change fast with the wavelength. The mean index rises by 0.0910 from 656 to 486 nm, for an Abbe number of 21.7, which doesn't count, since the crystal absorbs at or near those wavelengths.", "Sunlight (AM1.5G) offers 18.5 mA/cm² above the band gap of 1.84 eV, of which a film 500 nm thick on a mirror, with no reflection at its front, absorbs 13.4 by direct transitions. With only the radiative loss of a perfect absorber with that gap, a film's efficiency would be 18.9%.", "Spin–orbit coupling, which is left out, narrows the least direct gap by 0.17 eV, and may move the onsets by as much. The absorption at 589 nm could then be much stronger.", "The remaining notes are on the crystal's structure and ground state.", "At its size, the gap in r²SCAN+rVV10 is typically 20 to 40% too narrow, by our tests, and can be under half the real one.", "Its Ce comes out tetravalent, with no moment, which is doubtful in a compound without N, O, F or Cl: in our tests Ce was trivalent in all 30 such compounds that had a gap and a measured structure, though most of their formulas ask for that. So the real crystal, if it exists, may have moments on Ce, and then a narrower gap or none, whatever the method's usual error."]}, "run_times": {"this_property": ["HSE06 single point with band energies (12 atoms, 48 k-points, bands at 5 k-points): 2.7 min on 32 vCPUs (Intel Xeon).", "r²SCAN+rVV10 single point with independent-particle optics (12 atoms, 48 k-points, 163 bands, k·p interpolation between the k-points): 1.8 min on 4 vCPUs (Intel Xeon).", "r²SCAN+rVV10 single point with independent-particle optics (12 atoms, 48 k-points, 1 k-point for the optics, 44 empty bands): 2.0 min on 4 vCPUs (Intel Xeon).", "Together these used 1.7 vCPU-hours."]}}